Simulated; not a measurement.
{"formula": "ZnSc4Se2S", "space_group": "P2/m", "property": "band gap", "method": {"name": "HSE06, without phonons or spin–orbit coupling", "program": "dft", "known_error": "In our tests HSE06 closed several narrow gaps, of up to 0.3 eV, and an optical one of 0.75 eV. A zero can also be false where the real crystal has a lower symmetry."}, "notes": ["The calculation keeps the crystal's symmetry, so it could miss a gap that needs orbitals or charges to order, or atoms to pair."], "values": {"band_gap_eV": 0.0}, "structure": {"cell": {"a": 6.684, "b": 3.731, "c": 6.676, "beta": 108.49}, "sites": [["Zn", "1a", 0, 0, 0], ["Sc", "2m", 0.2322, 0, 0.7469], ["Sc", "2n", 0.2413, 0.5, 0.2479], ["Se", "1e", 0.5, 0.5, 0], ["Se", "1g", 0.5, 0, 0.5], ["S", "1f", 0, 0.5, 0.5]], "relaxed_in": "r²SCAN", "starting_structure": "a calculated one from the Alexandria database"}, "ground_state": {"method": "r²SCAN", "program": "dft", "energy_above_hull_meV_per_atom": 73, "band_gap_eV": 0.0, "magnetic_order": "none"}, "run_times": {"this_property": ["HSE06 single point with band energies (8 atoms, 96 k-points, bands at 9 k-points): 23 s on 16 vCPUs (AMD EPYC)."]}}